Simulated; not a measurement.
{"formula": "In1.792Al0.208O3", "space_group": "R-3c", "property": "random alloy", "of": {"alloy": "(In1-xAlx)2O3", "x": 0.104}, "method": {"name": "r²SCAN on a special quasirandom cell of 120 atoms, at 0 K and without the entropy of mixing; the gap is HSE06's without spin–orbit coupling, self-consistent on one k-point, plus what a dense mesh adds in the end members, and with degenerate band edges averaged", "program": "The DFT code, and icet 4.0 for the arrangement", "known_error": "In our tests on 31 oxides and halides of Zn, Cd, Ga, In, Ge, Sn or Sb, HSE06's gap was nearly always narrower than the measured one, by 0.55 eV on average."}, "notes": ["In our tests two codes' mixing energies differed by up to 1.3 meV per atom, which here would be 0.03 eV in the interaction parameter.", "The distances are means over each shared site's 6 nearest atoms.", "The formation energy is relative to tetragonal In, fcc Al and O₂ molecules.", "Coordinates of k are in the reciprocal axes of the conventional cell."], "caution": "Some of these results are doubtful; see the notes after them.", "structure": {"cell": {"a": 5.436, "c": 14.412}, "sites": [[{"In": 0.896, "Al": 0.104}, "12c", 0, 0, 0.1427], ["O", "18e", 0.2978, 0, 0.25]], "relaxed_in": "r²SCAN", "starting_structure": "one between the relaxed In2O3 and Al2O3, both begun in the structure of In2O3, which is a measured one from the Crystallography Open Database"}, "values": {"band_gap_eV": 2.83, "band_gap_with_spin_orbit_eV": 2.83, "gap_type": null, "bowing_at_this_x_eV": null, "end_members_gaps_in_this_structure_eV": {"In2O3": 2.74, "Al2O3": 8.1}, "mixing_energy_meV_per_atom": 33.6, "interaction_parameter_eV_per_shared_site": 0.899, "formation_energy_eV_per_atom": -1.95, "density_g_per_cm3": 7.01, "volume_Å3_per_atom": 12.29, "volume_above_vegards_law_percent": 0.3, "mean_nearest_neighbour_distances_Å": {"In–O": 2.19, "Al–O": 2.01}}, "ground_state": {"method": "r²SCAN", "program": "dft", "energy_above_hull_meV_per_atom": 53}, "notes_on_the_results": {"notes": ["The valence top has only 18% of its weight near k = (0.29, 0.01, 0.36), unlike an end member's, so the gap counts as neither direct nor indirect. It may be narrower in a larger cell.", "The bowing has no value, since a band edge is unlike the end members'. Taken as they stand, the gaps would give 5.25 eV.", "That figure is of the gap from near k = (0.29, 0.01, 0.36) to Γ, which is 2.74 eV in In2O3 and 8.30 in Al2O3.", "Among measured and predicted phases the hull is of In2O3 (Ia-3) and Al2O3 (R-3c), and lies 19 meV per atom below the end members in this structure, from which the mixing energy is taken.", "The structure is the supercell's average, in In2O3's symmetry, and the atoms lie up to 0.36 Å from its sites. A learned potential took the relaxation's first steps, and DFT finished it."]}, "run_times": {"this_property": ["r²SCAN single point, 2 runs (10 atoms): 4 s (7×7×7 k-mesh) and 5 s (4×4×4 k-mesh, spin-polarised) on 4 vCPUs (AMD EPYC).", "r²SCAN relaxation (10 atoms, 4×4×4 k-mesh, 4 steps): 4 s on 4 vCPUs (AMD EPYC).", "r²SCAN single point with band energies, 3 runs (10 atoms, 4×4×4 k-mesh): from 4 s (bands at 21 k-points) to 7 s (bands at 19 k-points) on 4 vCPUs (AMD EPYC), summing to 16 s.", "The learned potential PET-MAD, first guess at the structure, which DFT may not use (10 atoms): 11 s on 4 vCPUs (Intel Xeon).", "r²SCAN single point, 4 runs (10 atoms): from 6 s (100 k-points, spin-polarised) to 10 s (96 k-points) on 4 vCPUs (Intel Xeon), summing to 31 s.", "r²SCAN relaxation (10 atoms, 100 k-points, 5 steps): 8 s on 4 vCPUs (Intel Xeon).", "r²SCAN relaxation (120 atoms, 2×2×2 k-mesh, 5 steps): 1.8 min on 16 vCPUs (Intel Xeon).", "r²SCAN single point with band energies, 4 runs (10 atoms): from 4 s (12 k-points, bands at 3 k-points) to 8 s (100 k-points, bands at 101 k-points) on 4 vCPUs (Intel Xeon), summing to 22 s.", "r²SCAN single point with band energies (120 atoms, 1 k-point, bands at 10 k-points): 62 s on 16 vCPUs (Intel Xeon).", "The learned potential PET-MAD, relaxations of the shaken end members, with the choice of their supercell (120 atoms): 38 s on 4 vCPUs (Intel Xeon).", "HSE06 single point with band energies, 4 runs (10 atoms, bands at 3 k-points): from 10 s (4×4×4 k-mesh) to 25 s (12 k-points) on 16 vCPUs (Intel Xeon), summing to 67 s.", "icet and the learned potential PET-MAD, search for a special quasirandom structure, and its relaxation to start DFT from (120 atoms): 59 s on 4 vCPUs (Intel Xeon).", "r²SCAN+SOC single point with band energies, 2 runs (10 atoms, 12 k-points, bands at 3 k-points): 7 to 12 s each on 4 vCPUs (Intel Xeon).", "HSE06 single point with unfolded bands (120 atoms, 1 k-point, bands at 3 k-points): 36 min on 16 vCPUs (Intel Xeon).", "Together these used 11 vCPU-hours.", "Its runs, timed or not, include those on its pure end members."]}}